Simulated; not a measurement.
{"formula": "Rb2MgF4", "space_group": "I4/mmm", "property": "elastic stiffness", "method": {"name": "r²SCAN, from the stresses under strains of about 1% with the atoms relaxed, at 0 K", "program": "dft", "known_error": "In our tests of r²SCAN on semiconductors and insulators without moments, the bulk modulus was typically 6% from the measured one (167 crystals), and the shear modulus 4%, mostly too high (57)."}, "notes": ["The constants are the independent ones, in Voigt's notation, with x along a and y in the plane of a and b.", "The first three moduli are a polycrystal's, as Hill's means of Reuss's and Voigt's bounds, and they give the sound speeds and the Debye temperature. The hydrostatic bulk modulus is a single crystal's, in the limit of zero pressure. The minimum conductivity is Cahill's estimate of what vibrations alone would carry in the same solid fully disordered, at high temperature, and isn't the crystal's.", "An elastically stable crystal can still have unstable vibrations.", "The remaining notes are on the crystal's structure and ground state.", "The gap of a halide in r²SCAN is typically 25 to 35% too narrow, by our tests."], "structure": {"cell": {"a": 4.052, "c": 13.791}, "sites": [["Rb", "4e", 0, 0, 0.3513], ["Mg", "2a", 0, 0, 0], ["F", "4c", 0, 0.5, 0], ["F", "4e", 0, 0, 0.1446]], "relaxed_in": "r²SCAN", "starting_structure": "a calculated one from the Materials Project"}, "values": {"bulk_modulus_GPa": 47.2, "shear_modulus_GPa": 22.9, "young_modulus_GPa": 59.0, "poisson_ratio": 0.29, "elastically_stable": true, "elastic_constants_GPa": {"C11": 90.4, "C12": 32.2, "C13": 25.2, "C33": 80.4, "C44": 13.3, "C66": 39.4}, "density_g_per_cm3": 3.98, "hydrostatic_bulk_modulus_GPa": 47.0, "bulk_modulus_bounds_GPa": [47.0, 47.4], "shear_modulus_bounds_GPa": [20.6, 25.1], "universal_anisotropy_index": 1.1, "bulk_over_shear_modulus": 2.06, "young_moduli_along_x_y_z_GPa": [75.3, 75.3, 70.0], "linear_compressibilities_along_x_y_z_per_TPa": [6.43, 6.43, 8.41], "longitudinal_sound_speed_km_per_s": 4.42, "transverse_sound_speed_km_per_s": 2.4, "mean_sound_speed_km_per_s": 2.67, "debye_temperature_K": 315, "minimum_lattice_thermal_conductivity_W_per_m_K": 0.8}, "ground_state": {"method": "r²SCAN", "program": "dft", "energy_above_hull_meV_per_atom": 0, "magnetic_order": "none"}, "run_times": {"this_property": ["r²SCAN relaxation in a fixed cell for the elastic constants, 5 runs (7 atoms, 147 k-points): from 7 s (1 step) to 22 s (4 steps) on 4 vCPUs (AMD EPYC), summing to 73 s."]}}